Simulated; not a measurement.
{"formula": "ZrAuIn", "space_group": "F-43m", "property": "surface energy and band edges", "of": {"face": "(1 1 1)", "terminations": ["In, with Au at 0.93 Å beneath it as cut", "Zr, with Au at 0.93 Å beneath it as cut"]}, "method": {"name": "r²SCAN on a slab", "program": "dft"}, "notes": ["The cut breaks 16.6 Zr–In (3.23 Å), 5.5 Au–In (2.80 Å) and 5.5 Zr–Au (2.80 Å) bonds per nm², for the two new faces together.", "The slab's two sides differ, so its energy and stress are their means, and any pair of numbers is in the order of the terminations.", "The slab is bare and stoichiometric. A learned potential (PET-OMat) chose its cut.", "The values leave out spin–orbit coupling.", "The remaining notes are on the crystal's structure and ground state.", "In an intermetallic compound, boride, carbide or silicide of a transition metal, the gap in r²SCAN can be too wide as well as too narrow.", "With spin–orbit coupling a gap in r²SCAN is usually too narrow, so it needn't be nearer the real one than the gap without."], "caution": "Some of these results are doubtful; see the notes after them.", "structure": {"cell": {"a": 6.467}, "sites": [["Zr", "4a", 0, 0, 0], ["Au", "4c", 0.25, 0.25, 0.25], ["In", "4b", 0.5, 0.5, 0.5]], "relaxed_in": "r²SCAN", "starting_structure": "a calculated one from the Materials Project", "slab": {"atoms": 18, "thickness_A": 22.4, "surface_cell": {"a": 4.57, "b": 4.57, "gamma": 120.0}}}, "values": {"mean_surface_energy_J_per_m2": null, "ionisation_energy_eV": null, "electron_affinity_eV": null}, "ground_state": {"method": "r²SCAN", "program": "dft", "energy_above_hull_meV_per_atom": 0, "magnetic_order": "none"}, "notes_on_the_results": {"notes": ["As cut, the slab has an electric field inside, from a polar cut or from charge that passes between its sides, and it wasn't relaxed. Another termination of this face needn't have one. Such a field tilts a slab's levels, and makes its energy depend on its thickness. So its figures are unreliable, and none is given as a value."], "on_the_method": {"known_error": "None applies, since it gives no value."}}, "run_times": {"this_property": ["The learned potential PET-OMat, first guess at the structure, which DFT may not use (3 atoms): 9 s on 4 vCPUs (Intel Xeon).", "The learned potential PET-OMat, screening and relaxations of candidate slabs, 4 runs (at most 128 atoms): from 26 s (1 face) to 2.4 min (8 faces) on 16 vCPUs, summing to 4.0 min.", "r²SCAN single point, 13 runs: from 9 s (3 atoms, 441 k-points) to 98 s (3 atoms, 2,856 k-points) on 4 vCPUs, summing to 12 min.", "r²SCAN single point, 17 runs: from 9 s (24 atoms, 15 k-points, cell with vacuum) to 5.8 min (48 atoms, 42 k-points, cell with vacuum) on 16 vCPUs, summing to 25 min.", "r²SCAN relaxation in a fixed cell, 12 runs (cell with vacuum): from 23 s (21 atoms, 20 k-points, 6 steps) to 4.0 min (66 atoms, 20 k-points, 5 steps) on 16 vCPUs, summing to 16 min.", "HSE06 single point with band energies (3 atoms, 6×6×6 k-mesh, bands at 1 k-point): 16 s on 16 vCPUs (AMD EPYC).", "r²SCAN single point with band energies, 2 runs (3 atoms, bands at 1 k-point): 4 s (6×6×6 k-mesh) and 5 s (7×7×7 k-mesh) on 4 vCPUs (Intel Xeon).", "HSE06 single point, 4 runs (cell with vacuum): from 72 s (24 atoms, 15 k-points) to 8.1 min (48 atoms, 9 k-points) on 16 vCPUs, summing to 13 min.", "Together these used 16 vCPU-hours.", "These runs were for 6 cuts of its faces together."]}}